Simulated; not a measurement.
{"formula": "PaTi2O6", "space_group": "P-31m", "property": "orbital make-up of the electronic states", "method": {"name": "r²SCAN, with Löwdin's projections of the states", "program": "our DFT code", "known_error": "In our tests on 61 crystals, our DFT code and VASP agreed within 0.05 eV on a centre and 1 point on a share nine times in ten, but another choice of orbitals often changes a share by 10 to 60% of itself, and typically moves a centre by 0.1 eV, or by 0.3 for an early metal's d and 0.7 for a metal's p."}, "notes": ["Our DFT code projects the states on free atoms' orbitals, made orthogonal by Löwdin's method, and our own script averages over energy, so counts and shares are approximate.", "A shell's centre is the mean energy of the middle 80% of its filled states, over all its element's atoms, and its marks are the means around their 10% and 90% points. Its count includes its share of the bonds, so a formally empty shell has one too.", "What a shell has below the lowest energy that is counted, as in the 2s bands of N, O and F, is left out, so its count can be short.", "Energies are from the valence-band top, and states are counted down to −12 eV. A shell may have gaps between its marks, so its centre is a mean and needn't be a level. Weight in a distant band can pull a mark far out, and the centre too.", "In reality the 5f states of Pa are much changed by spin–orbit coupling and by correlation, which are left out, so their figures are only a rough guide.", "The shares of the highest filled and the lowest empty state are means over any states that are degenerate with them. Those within 0.3 eV can differ, since a flatter band nearby can outweigh that state.", "The rest of the states lies in shells that aren't named, such as most elements' outer s, or in no orbital, as between the atoms. Most metals' empty p shells aren't projected on, so their neighbours' counts and shares take in part of that weight.", "The d shell of Pa is wide enough to take in part of the neighbours' states, so its weight in the filled states can be too high.", "The remaining notes are on the crystal's structure and ground state.", "Few compounds of Pa have been made, so a missing competing phase is likelier than usual.", "r²SCAN can choose the wrong magnetic order, or give one to a crystal that really has none."], "caution": "The crystal's structure or ground state is in some doubt; see the notes after the results.", "structure": {"cell": {"a": 5.078, "c": 4.842}, "sites": [["Pa", "1a", 0, 0, 0], ["Ti", "2d", "1/3", "2/3", 0.5], ["O", "6k", 0.3474, 0, 0.2724]], "relaxed_in": "r²SCAN", "starting_structure": "a calculated one from the Alexandria database"}, "values": {"filled_shells": {"Pa 6d": {"electrons_per_atom": 1.5, "centre_eV": -6.29, "lower_mark_eV": -7.2, "upper_mark_eV": -4.1}, "Pa 5f": {"electrons_per_atom": 1.5, "centre_eV": -4.79, "lower_mark_eV": -6.2, "upper_mark_eV": -2.0}, "Ti 3d": {"electrons_per_atom": 2.0, "centre_eV": -5.14, "lower_mark_eV": -7.0, "upper_mark_eV": -0.2}, "O 2p": {"electrons_per_atom": 4.8, "centre_eV": -5.18, "lower_mark_eV": -6.9, "upper_mark_eV": -3.6}}, "shares_within_0.3_eV_of_the_valence_band_top_percent": {"Ti 3d": 74, "Pa 5f": 14, "O 2p": 9, "Pa 6d": 2, "the rest": 1}, "shares_within_0.3_eV_of_the_conduction_band_bottom_percent": {"Pa 5f": 66, "Ti 3d": 28, "O 2p": 3, "Pa 6d": 1, "the rest": 1}, "shares_of_the_highest_filled_state_percent": {"Ti 3d": 86, "O 2p": 10, "Pa 6d": 3, "the rest": 1}, "shares_of_the_lowest_empty_state_percent": {"Pa 5f": 49, "Ti 3d": 45, "O 2p": 4, "the rest": 2}}, "ground_state": {"method": "r²SCAN", "program": "our DFT code", "energy_above_hull_meV_per_atom": 14, "magnetic_order": "antiferromagnetic", "kind_of_order_is_decided_in_this_method": false}, "notes_on_the_results": {"notes": ["The remaining notes are on the crystal's structure and ground state.", "The crystal lies 14 meV per atom above another structure of this formula, one built by analogy with a form of UTi₂O₆, in space group C2/m.", "The magnetic order is undecided, since the states that were compared may fill their orbitals differently.", "In its magnetic order, a distortion strains the crystal by up to 1.0% and shifts atoms by up to 0.07 Å, which is averaged out in the structure that is given.", "In r²SCAN, a gap as narrow as this crystal's is often half the real one, or less."]}, "run_times": {"this_property": ["Our DFT code, r²SCAN single point with density of states (18 atoms, 175 k-points, 972-point k-mesh for the density of states, spin-polarised): 2.1 min on 16 vCPUs (Intel Xeon)."]}}